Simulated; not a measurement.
{"formula": "RuIr3", "space_group": "Pm-3m", "property": "plasma frequency and Fermi velocity", "method": {"name": "r²SCAN", "program": "The DFT code and BoltzTraP2 26.3.1", "known_error": "In our tests on 28 metals, its plasma frequencies missed the measured ones by 13% in the median and were mostly too high, most of all in the magnets Fe and FeSn, at 1.7 and 2.6 times the measured."}, "notes": ["BoltzTraP2 interpolated the bands from 330 irreducible k-points. The sums over the Fermi surface are at 300 K, without spin–orbit coupling. The plasma frequency is Drude's, unscreened. All electrons are taken to have one mean free path λ, which isn't calculated. Correlations that make electrons heavier are left out."], "structure": {"cell": {"a": 3.827}, "sites": [["Ru", "1a", 0, 0, 0], ["Ir", "3c", 0, 0.5, 0.5]], "relaxed_in": "r²SCAN", "starting_structure": "a calculated one from the Alexandria database"}, "values": {"plasma_frequency_eV": 10.01, "rms_fermi_velocity_1e5_m_per_s": 7.9, "resistivity_times_mean_free_path_1e-16_ohm_m2": 4.06}, "ground_state": {"method": "r²SCAN", "program": "dft", "energy_above_hull_meV_per_atom": 3, "magnetic_order": "none"}, "notes_on_the_results": {"notes": ["On their own k-mesh, these sums have 0.86 states per eV and atom at the Fermi level."]}, "run_times": {"this_property": ["r²SCAN single point with band energies, 5 runs (4 atoms, 864 k-points): from 5 s (bands at 60 k-points) to 12 s (bands at 320 k-points) on 4 vCPUs (AMD EPYC), summing to 39 s.", "BoltzTraP2, band interpolation and Boltzmann transport, 3 runs (4 atoms, 8 bands): from 12 s (330 irreducible k-points) to 17 s (140 irreducible k-points) on 4 vCPUs, summing to 43 s.", "Together these used 5.5 vCPU-minutes."]}}